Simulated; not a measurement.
{"formula": "Na6Mn3Br14", "space_group": "P3", "property": "relaxed structure and formation energy", "method": {"name": "r²SCAN+U+rVV10 (U = 1.7 eV on Mn)", "program": "dft", "known_error": "On oxides and halides with a U in our tests, it missed measured formation enthalpies by 0.03 eV per atom and volumes by 2% on average. Its competing phases and elements may have used any of our builds. Put on one zero, their energies agreed within 0.13 meV per atom in nine of ten, but about one magnetic run in fifty ended in another state."}, "notes": ["A learned potential took the relaxation's first steps, and DFT finished it. No distortion of lower symmetry was looked for, except any that an order of spins or orbitals brings, so the crystal may be unstable against one.", "The hull is built from a list of measured and predicted phases of these elements, in the same method. Most of those were relaxed by a learned potential and then loosely by DFT, which in a few left the potential's cell as it was.", "The energies of the metals with a U, and of O₂, F₂ and Cl₂, each have a shift that is fitted to measured formation enthalpies.", "A label such as Na1 counts that element's sites, in the structure's order.", "The formation energy is relative to bcc Na, Mn's fitted energy and solid Br₂.", "Our list of phases has no other structure of this formula, so none was compared.", "In our tests on five chlorides and bromides, the gap in r²SCAN with a U was up to 1.5 eV too narrow.", "r²SCAN+U+rVV10 can choose the wrong magnetic order, or give one to a crystal that really has none."], "caution": "Some of these results are doubtful; see the notes after them.", "values": {"formation_energy_eV_per_atom": -1.357, "energy_above_hull_meV_per_atom": 75, "band_gap_eV": 0.58, "gap_is_direct": false, "least_direct_gap_eV": 0.63, "density_g_per_cm3": 3.49, "volume_Å3_per_atom": 29.39, "magnetic_order": "ferromagnetic", "kind_of_order_is_decided_in_this_method": false, "net_moment_μB_per_formula_unit": 13.0, "dimensions_of_bonding": 3, "is_polar": true, "nearest_neighbours_Å": {"Mn–Br": 2.48, "Na–Br": 2.83}, "neighbours": {"Na1": "6 Br at 2.92 to 3.04 Å [NaBr₆ octahedron, angles 81 to 104°]", "Na2": "6 Br at 2.83 to 2.97 Å [NaBr₆ octahedron, angles 76 to 102°]", "Mn1 and Mn2": "4 Br at 2.48 to 2.53 Å [MnBr₄ tetrahedron, angles 102 to 116°]", "Mn3": "6 Br at 2.49 Å [MnBr₆ octahedron]", "Br1, Br2, Br3 and Br4": "1 Mn at 2.48 to 2.53 Å and 3 Na at 2.89 to 3.04 Å", "Br5 and Br6": "1 Mn at 2.49 Å and 2 Na at 2.83 to 2.98 Å"}, "shortest_distances_of_other_pairs_Å": {"Na–Mn": 3.71}, "lowest_mixture_of_other_formulas": [{"formula": "NaBr", "space_group": "Fm-3m", "share_of_atoms": 0.522, "formation_energy_eV_per_atom": -1.8, "structure_is_from": "the Materials Project"}, {"formula": "MnBr2", "space_group": "P-3m1", "share_of_atoms": 0.391, "formation_energy_eV_per_atom": -1.259, "structure_is_from": "the Materials Project"}, {"formula": "Br2", "share_of_atoms": 0.087}], "energy_above_that_mixture_meV_per_atom": 75}, "structure": {"cell": {"a": 10.75, "c": 6.753}, "sites": [["Na", "3d", 0.0616, 0.4668, 0], ["Na", "3d", 0.2467, 0.2074, 0.4973], ["Mn", "1a", 0, 0, 0.0866], ["Mn", "1b", "1/3", "2/3", 0.5962], ["Mn", "1c", "2/3", "1/3", 0.5197], ["Br", "1a", 0, 0, 0.719], ["Br", "1b", "1/3", "2/3", 0.2281], ["Br", "3d", 0.0394, 0.2303, 0.2395], ["Br", "3d", 0.1593, 0.7285, 0.7592], ["Br", "3d", 0.4571, 0.1818, 0.7356], ["Br", "3d", 0.5112, 0.3863, 0.3038]], "relaxed_in": "r²SCAN+U+rVV10 (U = 1.7 eV on Mn)", "before_relaxation": {"source": "a calculated one from the Alexandria database", "space_group": "P3", "cell": {"a": 11.087, "c": 6.861}, "sites": [["Na", "3d", 0.0622, 0.4618, 0], ["Na", "3d", 0.2486, 0.2099, 0.4963], ["Mn", "1a", 0, 0, 0.0832], ["Mn", "1b", "1/3", "2/3", 0.5983], ["Mn", "1c", "2/3", "1/3", 0.5105], ["Br", "1a", 0, 0, 0.7207], ["Br", "1b", "1/3", "2/3", 0.2368], ["Br", "3d", 0.0386, 0.2232, 0.2326], ["Br", "3d", 0.1613, 0.7218, 0.7559], ["Br", "3d", 0.4643, 0.186, 0.7203], ["Br", "3d", 0.5144, 0.3819, 0.3001]]}}, "notes_on_the_results": {"notes": ["The lowest orders that were compared lie within 1 meV per magnetic atom of each other, so in this method the crystal would order only below about 10 K, if at all, unless other pairs of spins couple more strongly.", "Through its 6 Br, Na1 shares edges with 2 Na and 1 Mn, and corners with 6 Na (Na–Br–Na 120 to 133°) and 4 Mn. Through its 6 Br, Na2 shares edges with 2 Na and 2 Mn, and corners with 6 Na (Na–Br–Na 120 to 133°) and 2 Mn. Through their 4 Br, Mn1 and Mn2 each share edges with 3 Na, and corners with 6 Na. Through its 6 Br, Mn3 shares edges with 3 Na, and corners with 6 Na.", "The magnetic order is undecided, since the lowest states are too close to rank with confidence.", "The gap depends on the order: in r²SCAN+U+rVV10 and on the same k-points, another state, with a net moment of 3.0 μB per formula unit, has a gap that is 0.08 eV wider.", "Occupations of the d shells' natural orbitals, out of 1 for each spin, with U = 1.7 eV on Mn: Mn1, majority 1.00 × 4, 0.99 and minority 0.08 × 2, 0.07, 0.03 × 2; Mn2, majority 1.00 × 4, 0.99 and minority 0.08 × 2, 0.07, 0.03 × 2; Mn3, majority 1.00 × 3, 0.74 × 2 and minority 0.27 × 2, 0.07 × 3.", "The band gap is indirect, from Γ to L. Both edges of the gap belong to the majority spin. The least direct gap within one spin lies at Γ."]}, "run_times": {"relaxation_and_ground_state": ["The learned potential PET-OMat, first guess at the structure, which DFT may not use (23 atoms): 7 s on 4 vCPUs (Intel Xeon).", "r²SCAN+U+rVV10 single point, 20 runs (spin-polarised): from 9 s (23 atoms, 24 k-points, light settings) to 55 s (46 atoms, 12 k-points, light settings) on 16 vCPUs, summing to 7.4 min.", "r²SCAN+U+rVV10 relaxation (23 atoms, 36 k-points, spin-polarised, 7 steps): 44 s on 16 vCPUs (AMD EPYC).", "r²SCAN+U+rVV10 single point with band energies, 2 runs (23 atoms, 72 k-points, spin-polarised): 40 s (bands at 35 k-points) and 1.8 min (bands at 60 k-points) on 16 vCPUs.", "Together these used 2.8 vCPU-hours."]}}